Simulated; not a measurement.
{"formula": "TlAgTcBr6", "space_group": "P312", "property": "electric field gradients and quadrupole couplings", "method": {"name": "r²SCAN+rVV10", "program": "dft", "known_error": "In our tests on 74 crystals, none a known magnet or with a U, 83 quadrupole couplings lay typically 10% from the measured ones, but small ones can be far off, and in four salts with nearly degenerate d orbitals Fe's Mössbauer splittings were mostly 1.6 to 3 times too large."}, "notes": ["The gradients are for atoms at rest. Vzz is the tensor's principal value of largest size. A coupling is the size of eQVzz/h, for the isotope's tabulated quadrupole moment Q (Stone, IAEA, INDC(NDS)-0833, 2021).", "Spin–orbit coupling is left out, which can move the gradients at and beside Tl. In our tests it moved some heavy elements' by next to nothing, and Bi's in Bi₂Se₃ by over half.", "We haven't compared a gradient at Tl with measurement, so the known error doesn't cover it.", "The gradients are those of the magnetic state, whose order, uneven filling of the orbitals or slight distortion can give a site a gradient or an asymmetry that the structure's symmetry forbids. Where it makes a site's atoms differ, the largest is given. An NQR line leaves out the hyperfine field of that order, which would split it.", "The remaining notes are on the crystal's structure and ground state.", "Without a U, the gap in r²SCAN+rVV10 of a compound with moments on an open d shell can be several times too narrow.", "r²SCAN+rVV10 can choose the wrong magnetic order, or give one to a crystal that really has none."], "caution": "The crystal's structure or ground state is in some doubt; see the notes after the results.", "structure": {"cell": {"a": 7.058, "c": 6.655}, "sites": [["Tl", "1a", 0, 0, 0], ["Ag", "1d", "1/3", "2/3", 0.5], ["Tc", "1f", "2/3", "1/3", 0.5], ["Br", "6l", 0.387, 0.0338, 0.7211]], "relaxed_in": "r²SCAN+rVV10", "starting_structure": "a calculated one from the Alexandria database"}, "values": {"sites": {"Tl": {"Vzz_1e21_V_per_m2": -2.07, "asymmetry": 0.52}, "Ag": {"Vzz_1e21_V_per_m2": 1.67, "asymmetry": 0.07}, "Tc": {"Vzz_1e21_V_per_m2": 0.22, "asymmetry": 0.44, "isotope": "99Tc", "quadrupole_coupling_size_MHz": 0.682, "highest_NQR_line_MHz": 0.112}, "Br": {"Vzz_1e21_V_per_m2": 31.1, "asymmetry": 0.4, "Vzz_axis": "towards a neighbouring Tc", "isotope": "79Br", "quadrupole_coupling_size_MHz": 232, "highest_NQR_line_MHz": 119}}}, "ground_state": {"method": "r²SCAN+rVV10", "program": "dft", "energy_above_hull_meV_per_atom": 64, "magnetic_order": "antiferromagnetic"}, "notes_on_the_results": {"notes": ["By Löwdin's projections, Br's p orbital along the axis of Vzz holds 1.60 electrons, and the two across it 1.87 each on average. These counts move charge from anions to cations, so they compare only between sites with like neighbours, and to about 0.03 electron. In our tests such counts followed large changes of a gradient, but not always those of about 10%.", "The remaining notes are on the crystal's structure and ground state.", "In its magnetic order, a distortion strains the crystal by up to 0.9% and shifts atoms by up to 0.03 Å, which is averaged out in the structure that is given."]}, "run_times": {"this_property": ["r²SCAN+rVV10 single point with electric field gradients (18 atoms, 96 k-points, spin-polarised): 71 s on 16 vCPUs (Intel Xeon).", "r²SCAN+rVV10 single point (18 atoms, 96 k-points, spin-polarised): 89 s on 16 vCPUs (Intel Xeon).", "Together these used 43 vCPU-minutes."]}}